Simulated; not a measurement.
{"formula": "CaEu2(BO3)2", "space_group": "C2/m", "property": "Bader charges", "method": {"name": "r²SCAN, with Bader's analysis of the density", "program": "our DFT code", "known_error": "In our tests on over 100 crystals, our DFT code's and VASP's mean charges of an element differed by 0.01 e in the median, and by about 0.3 e at most, in perchlorates, where our DFT code's match a calculation with all the electrons."}, "notes": ["A Bader charge is not an oxidation state: in a salt it's usually smaller, and in an alloy it also counts how the atoms share the space.", "Our own script averages the atoms' charges, and gives any maximum of the density on a bond between two like atoms of a non-metal or metalloid to those atoms.", "The remaining notes are on the crystal's structure and ground state.", "r²SCAN can make the volume of a compound of divalent Eu 5% too small.", "r²SCAN puts europium's filled 4f states too high, so the real gap may be much wider than r²SCAN's.", "r²SCAN can choose the wrong magnetic order, or give one to a crystal that really has none."], "caution": "The crystal's structure or ground state is in some doubt; see the notes after the results.", "structure": {"cell": {"a": 9.27, "b": 5.271, "c": 6.434, "beta": 119.54}, "sites": [["Ca", "2a", 0, 0, 0], ["Eu", "4i", 0.2048, 0, 0.6818], ["B", "4i", 0.4524, 0, 0.2525], ["O", "4i", 0.2831, 0, 0.1489], ["O", "8j", 0.0409, 0.2747, 0.3017]], "relaxed_in": "r²SCAN", "starting_structure": "a calculated one, made by putting other elements into a structure from the Materials Project or the Crystallography Open Database and relaxing it with the learned potential PET-OMat"}, "values": {"mean_charges_e": {"Ca": 1.58, "Eu": 1.61, "B": 2.39, "O": -1.6}, "mean_basin_volumes_Å3": {"Ca": 11.1, "Eu": 17.9, "B": 1.6, "O": 14.4}}, "ground_state": {"method": "r²SCAN", "program": "our DFT code", "energy_above_hull_meV_per_atom": 18, "magnetic_order": "ferromagnetic"}, "notes_on_the_results": {"notes": ["The remaining notes are on the crystal's structure and ground state.", "Going by its formulas, the lowest mixture of competing phases holds more trivalent Eu than the crystal does. r²SCAN binds that ion too weakly, and so puts the crystal too low against that mixture."]}, "run_times": {"this_property": ["Our DFT code, r²SCAN single point with Bader charges (11 atoms, 288 k-points, spin-polarised): 22 s on 16 vCPUs (Intel Xeon)."]}}